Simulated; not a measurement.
{"formula": "CoRh6Pt", "space_group": "C2/m", "property": "orbital make-up of the electronic states", "method": {"name": "r²SCAN, with Löwdin's projections of the states", "program": "our DFT code", "known_error": "In our tests on 61 crystals, our DFT code and VASP agreed within 0.05 eV on a centre and 1 point on a share nine times in ten, but another choice of orbitals often changes a share by 10 to 60% of itself, and typically moves a centre by 0.1 eV, or by 0.3 for an early metal's d and 0.7 for a metal's p."}, "notes": ["Our DFT code projects the states on free atoms' orbitals, made orthogonal by Löwdin's method, and our own script averages over energy, so counts and shares are approximate.", "A shell's centre is the mean energy of the middle 80% of its filled states, over all its element's atoms, and its marks are the means around their 10% and 90% points. Its count includes its share of the bonds, so a formally empty shell has one too.", "Energies are from the Fermi level, and states are counted down to −12 eV. A shell may have gaps between its marks, so its centre is a mean and needn't be a level. Weight in a distant band can pull a mark far out, and the centre too.", "Densities of states are of both spins, and are converged to about 5%, except beside narrow peaks and in dips. Those at the Fermi level are averaged over about 0.1 eV, so beside a steep edge they take in its tail.", "The rest of the states lies in shells that aren't named, such as most elements' outer s, or in no orbital, as between the atoms. Most metals' empty p shells aren't projected on, so their neighbours' counts and shares take in part of that weight.", "These states are calculated without spin–orbit coupling, which would split Pt 5d.", "The remaining notes are on the crystal's structure and ground state.", "r²SCAN puts the magnetic metals Cr, Fe and Co too low in energy beside many of their compounds, so one that has been made can seem unstable, most of all where that element is among its competing phases.", "r²SCAN can give a metal moments that are too large, or that the real one lacks, and can choose the wrong order."], "values": {"filled_shells": {"Co 3d": {"electrons_per_atom": 7.5, "centre_eV": -2.94, "lower_mark_eV": -5.1, "upper_mark_eV": -0.7}, "Rh 4d": {"electrons_per_atom": 8.2, "centre_eV": -3.03, "lower_mark_eV": -5.6, "upper_mark_eV": -0.7}, "Pt 5d": {"electrons_per_atom": 8.8, "centre_eV": -3.91, "lower_mark_eV": -5.9, "upper_mark_eV": -1.0}}, "states_at_the_fermi_level_per_eV_per_atom": 1.23, "mean_states_per_eV_per_atom_in_ranges_from_the_fermi_level": {"−1.5 to 0 eV": 1.31, "−0.3 to 0 eV": 1.17, "0 to 0.3 eV": 1.28, "0 to 1.5 eV": 1.02}, "shares_at_the_fermi_level_percent": {"Rh 4d": 74, "Co 3d": 12, "Pt 5d": 10, "the rest": 5}, "states_at_the_fermi_level_per_eV_per_atom_of_its_element": {"Co 3d": 1.18, "Rh 4d": 1.2, "Pt 5d": 0.94}}, "structure": {"cell": {"a": 8.483, "b": 3.802, "c": 7.575, "beta": 116.47}, "sites": [["Co", "2a", 0, 0, 0], ["Rh", "4i", 0.2457, 0, 0.3668], ["Rh", "4i", 0.2514, 0, 0.8807], ["Rh", "4i", 0.4983, 0, 0.757], ["Pt", "2c", 0, 0, 0.5]], "relaxed_in": "r²SCAN", "starting_structure": "a calculated one from the Alexandria database"}, "ground_state": {"method": "r²SCAN", "program": "our DFT code", "energy_above_hull_meV_per_atom": 35, "magnetic_order": "antiferromagnetic"}, "notes_on_the_results": {"notes": ["Within 1.5 eV of the Fermi level the density of states, per eV and atom and averaged over about 0.1 eV, is highest (1.50) at +0.60 eV. Within 1.5 eV of the Fermi level it is lowest (0.26) at the upper end of that range."]}, "run_times": {"this_property": ["Our DFT code, r²SCAN single point with density of states (16 atoms, 300 k-points, 1,805-point k-mesh for the density of states, spin-polarised): 4.1 min on 16 vCPUs (AMD EPYC)."]}}